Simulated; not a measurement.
{"property": "XPS core-level shifts at a defect", "host": "zinc-blende ZnS", "formula": "ZnS", "space_group": "F-43m", "defect": "a vacancy of S", "symbol": "v_S(-2)", "charge": -2, "series": ["Core-level shifts of the host's atoms around native defects in zinc-blende ZnS"], "method": "Every value is calculated by DFT, and not measured, in the plane-wave PAW program VASP 6.6.1. The cell has 216 sites, on a lattice from r²SCAN in our DFT code, with one mean-value k-point, a cutoff of 320 eV, a finer grid for the density than usual and the PAW files S_GW and Zn. The start is the lowest state of this charge in an earlier search of many sites, shapes and spins, in r²SCAN and HSE06. Its relaxation is in the meta-GGA r²SCAN, as a closed shell. That state's bonds, charges and core levels are used to choose at most three atoms, within 5.5 Å of the defect. On that structure, r²SCAN, the screened hybrid HSE06 and the GGA PBEsol give each one's binding energy as the difference of two total energies (ΔSCF), without and with a whole core hole. Its electron leaves the cell, the valence electrons relax, and the atoms and the other core electrons are held. The hole has no spin, and there is no spin–orbit coupling. Such an energy holds a constant of the PAW file, so only its shift is given, from a reference in the same supercell. Our own code aligns each cell with the perfect one by its far atoms' core levels, and takes out the potential of a charged defect's images, as Kumagai and Oba's point charges (Phys. Rev. B 89, 195205) in the crystal's calculated static permittivity. Bader charges are from critic2, with the smooth valence density summed in the whole density's basins, so they can differ from all-electron ones. The warm-ups start from neutral atoms' density, which in a charged cell draws a harmless warning from VASP's mixer (BRMIX).", "definitions": "A positive shift is to a higher binding energy. It's that between two peaks of one sample, with one Fermi level, in the limit of few defects. A defect that moves the Fermi level also moves all the peaks together, which isn't counted. A charged defect's own potential is counted, with no screening by free carriers or by a nearby defect of the other sign. The initial-state part is from the Kohn–Sham core level in the ground state, and the screening part is the rest, which is negative where the electrons screen the hole better than at the reference. The final state is the one that an SCF with a closed shell reached, and there are no satellites, widths or intensities. Few atoms lie beside a dilute defect, so a shift doesn't show that its peak could be seen. A small v is a vacancy.", "lab_check": "This method missed its lab check, whose mark was a mean miss of 25%. On 36 shifts of a host's atom with one or two known bonds changed, r²SCAN's mean miss was 0.63 eV, or 56% of the measured shifts' mean size (59% in HSE06 and 52% in PBEsol). Of the 34 that were measured at 0.3 eV or more, it gave 33 the right sign and 1 almost no shift, but it gave the smaller shift of Si–H in silicon the wrong sign. All are lines of O, C, Si, Ge or As, so no metal's line was checked, and none was measured at a lone defect in a bulk crystal. They are of the same bond at a surface, at an interface or in a film, where its strain, screening and charge differ. Our shift was too large in 13 of the 14 where our defect was charged (mostly O–H), and too small in 15 of the 22 where it was neutral. On 6 shifts between two forms of a guest, mostly in heavily doped or implanted samples, r²SCAN's mean miss was 2.55 eV (89%), with every sign right. Most of that miss is from two shifts in SiO₂ between forms of opposite charge, which it made about 2.5 times too large.", "known_error": "In our tests in r²SCAN, a cell about twice as large moved 35 shifts at 16 charged defects by a mean 0.02 eV (1.5% of their mean size) and at most 0.08, and 12 shifts at 6 neutral ones by a mean 0.04 eV (6%) and at most 0.15, at a deep defect in silicon. A cutoff of 600 eV with harder PAW files for the light elements moved 20 shifts by a mean 0.01 eV (0.7%). Like atoms' core levels in the perfect cells differ by up to 0.04 eV, and mostly by under 0.01, so a shift of under 0.1 eV means little. Searching 61 defects again, with three times the random moves, found a lower state at 7 of their 183 stable charges (4%).", "notes": ["Any electrons in the empty site are counted in its neighbours' Bader charges, and can be shared out unevenly among like atoms, so only their sum is reliable.", "In our tests on a few gas molecules, the frozen core of this PAW file for S made S 2p shifts about 6% larger than all-electron ΔSCF's in PySCF."], "lines": [{"line": "Zn 2p", "atom": "Zn3", "which": "the Zn whose bonds the defect changes most, or one of several such, which is on or near a site of its own, 1.9 Å from the nearest part of the defect", "neighbours_in_r²SCAN": "1 Zn at 2.41 Å and 3 S at 2.44 to 2.72 Å", "Bader_charge_in_r²SCAN_e": 0.52, "against": "the line of Zn in the perfect crystal", "shift_eV": {"r²SCAN": -1.41, "HSE06": -1.45, "PBEsol": -1.35}, "agreement_between_methods": "The three methods agree on the sign. They span 0.10 eV, or 7% of their mean size.", "parts_in_r²SCAN_eV": {"initial_state": -1.2, "screening": -0.21}, "alignment_and_images_included_in_r²SCAN_eV": -0.6, "reference_sites_in_r²SCAN": [{"neighbours": "4 S at 2.33 Å", "Bader_charge_e": 0.94}]}, {"line": "S 2p", "atom": "S5", "which": "the S whose bonds the defect changes most, or one of several such, which is on or near a site of its own, 3.6 Å from the nearest part of the defect", "neighbours_in_r²SCAN": "4 Zn at 2.32 to 2.73 Å", "Bader_charge_in_r²SCAN_e": -0.95, "against": "the line of S in the perfect crystal", "shift_eV": {"r²SCAN": -0.96, "HSE06": -0.97, "PBEsol": -0.91}, "agreement_between_methods": "The three methods agree on the sign. They span 0.06 eV, or 6% of their mean size.", "parts_in_r²SCAN_eV": {"initial_state": -0.87, "screening": -0.09}, "alignment_and_images_included_in_r²SCAN_eV": -0.58, "reference_sites_in_r²SCAN": [{"neighbours": "4 Zn at 2.33 Å", "Bader_charge_e": -0.94}]}], "structure_in_r²SCAN": {"shape": "A 4-fold site of S is empty. Of the host's other atoms, these have drawn together: Zn–Zn from 3.81 to 2.41 Å and Zn–Zn from 3.81 to 2.42 Å.", "largest_force_eV_per_Å": 0.03, "triplet_above_the_closed_shell_at_this_structure_and_k_point_eV": 1.38, "nearest_and_most_shifted_atoms": {"columns": "atom, x, y and z (Å from the defect's middle), Bader charge (e), and initial-state shift (eV; S 2p and Zn 2p) from its own site in the perfect crystal, or for one of the defect's own atoms from its reference", "rows": ["Zn1 -0.841 -0.841 -1.420 +0.52 -1.20", "Zn2 -0.859 0.851 1.416 +0.52 -1.20", "Zn3 0.847 -0.857 1.421 +0.52 -1.20", "Zn4 0.868 0.869 -1.422 +0.53 -1.21", "S5 -2.521 -2.521 -0.080 -0.95 -0.87", "S6 -2.521 2.522 0.079 -0.94 -0.85", "S7 2.522 -2.522 0.080 -0.94 -0.85", "S8 2.522 2.522 -0.079 -0.95 -0.84", "S9 0.009 -2.709 -2.738 -0.95 -0.92", "S10 -2.708 0.009 -2.739 -0.95 -0.92", "S11 2.709 0.007 2.740 -0.95 -0.92", "S12 0.007 2.710 2.740 -0.95 -0.92", "S13 -2.713 -0.009 2.743 -0.95 -0.93", "S14 -0.008 -2.714 2.743 -0.95 -0.93", "S15 2.716 -0.009 -2.745 -0.95 -0.93", "S16 -0.008 2.716 -2.746 -0.95 -0.93"]}, "primitive_cell_Å": ["2.6951 -2.6951 0.0000", "-2.6951 0.0000 -2.6951", "2.6951 2.6951 0.0000"], "supercell_matrix": [[-3, 0, 3], [-3, 0, -3], [-3, -6, -3]], "nearest_image_Å": 16.2}, "run_times": ["r²SCAN relaxation in VASP, with core levels and a triplet's single point (215 atoms): 1,679 s on 16 vCPUs (Intel Xeon).", "r²SCAN relaxation of the perfect cell in VASP, with core levels (216 atoms): 794 s on 16 vCPUs (Intel Xeon).", "r²SCAN single point in VASP, and its Bader charges in critic2, 2 runs (215 to 216 atoms): 1,117 to 1,267 s each on 16 vCPUs (AMD EPYC, Intel Xeon).", "r²SCAN single points without a core hole and with each, in VASP, from a semilocal warm-up, 3 runs (215 to 216 atoms): 1,336 to 3,420 s each on 16 vCPUs (AMD EPYC).", "HSE06 single point without a core hole, in VASP, from a semilocal warm-up, 2 runs (215 to 216 atoms): 3,442 to 4,052 s each on 16 vCPUs (AMD EPYC, Intel Xeon).", "HSE06 single point with a core hole, in VASP, from a semilocal warm-up, 4 runs (215 to 216 atoms): 3,155 to 4,334 s each on 16 vCPUs (AMD EPYC, Intel Xeon).", "PBEsol single points without a core hole and with each, in VASP, from a semilocal warm-up, 3 runs (215 to 216 atoms): 1,178 to 1,551 s each on 16 vCPUs (AMD EPYC, Intel Xeon).", "PBEsol single point without a core hole, in VASP, from a semilocal warm-up (216 atoms): 475 s on 16 vCPUs (AMD EPYC)."]}